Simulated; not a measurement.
{"formula": "CaPd7Au4", "space_group": "P-1", "property": "orbital make-up of the electronic states", "method": {"name": "r²SCAN, with Löwdin's projections of the states", "program": "our DFT code", "known_error": "In our tests on 61 crystals, our DFT code and VASP agreed within 0.05 eV on a centre and 1 point on a share nine times in ten, but another choice of orbitals often changes a share by 10 to 60% of itself, and typically moves a centre by 0.1 eV, or by 0.3 for an early metal's d and 0.7 for a metal's p."}, "notes": ["Our DFT code projects the states on free atoms' orbitals, made orthogonal by Löwdin's method, and our own script averages over energy, so counts and shares are approximate.", "A shell's centre is the mean energy of the middle 80% of its filled states, over all its element's atoms, and its marks are the means around their 10% and 90% points. Its count includes its share of the bonds, so a formally empty shell has one too.", "Energies are from the Fermi level, and states are counted down to −12 eV. A shell may have gaps between its marks, so its centre is a mean and needn't be a level. Weight in a distant band can pull a mark far out, and the centre too.", "Densities of states are of both spins, and are converged to about 5%, except beside narrow peaks and in dips. Those at the Fermi level are averaged over about 0.1 eV, so beside a steep edge they take in its tail.", "The rest of the states lies in shells that aren't named, such as most elements' outer s, or in no orbital, as between the atoms. Most metals' empty p shells aren't projected on, so their neighbours' counts and shares take in part of that weight.", "The empty d shell of Ca is projected on for the shares, and not for the counts.", "The d shell of Ca is wide enough to take in part of the neighbours' states, so its weight at the Fermi level can be too high.", "These states are calculated without spin–orbit coupling, which would split Au 5d."], "structure": {"cell": {"a": 4.933, "b": 5.69, "c": 7.588, "alpha": 78.22, "beta": 71.26, "gamma": 89.8}, "sites": [["Ca", "1a", 0, 0, 0], ["Pd", "1c", 0, 0.5, 0], ["Pd", "2i", 0.1729, 0.9179, 0.3339], ["Pd", "2i", 0.3339, 0.333, 0.666], ["Pd", "2i", 0.4988, 0.2544, 0.9999], ["Au", "2i", 0.1654, 0.4226, 0.3286], ["Au", "2i", 0.338, 0.8292, 0.6651]], "relaxed_in": "r²SCAN", "starting_structure": "a calculated one from the Alexandria database"}, "values": {"filled_shells": {"Pd 4d": {"electrons_per_atom": 9.5, "centre_eV": -2.09, "lower_mark_eV": -4.3, "upper_mark_eV": -0.5}, "Au 5d": {"electrons_per_atom": 9.7, "centre_eV": -4.04, "lower_mark_eV": -5.5, "upper_mark_eV": -1.5}}, "states_at_the_fermi_level_per_eV_per_atom": 0.37, "mean_states_per_eV_per_atom_in_ranges_from_the_fermi_level": {"−1.5 to 0 eV": 1.61, "−0.3 to 0 eV": 0.86, "0 to 0.3 eV": 0.3, "0 to 1.5 eV": 0.29}, "shares_at_the_fermi_level_percent": {"Pd 4d": 67, "Au 5d": 9, "Ca 3d": 1, "the rest": 24}, "states_at_the_fermi_level_per_eV_per_atom_of_its_element": {"Ca 3d": 0.062, "Pd 4d": 0.42, "Au 5d": 0.095}}, "ground_state": {"method": "r²SCAN", "program": "our DFT code", "energy_above_hull_meV_per_atom": 21, "magnetic_order": "none"}, "notes_on_the_results": {"notes": ["Within 1.5 eV of the Fermi level the density of states, per eV and atom and averaged over about 0.1 eV, is highest (1.99) at −0.45 eV. Within 1.5 eV of the Fermi level it is lowest (0.27) at +0.40 eV."]}, "run_times": {"this_property": ["Our DFT code, r²SCAN single point with density of states, 2 runs (12 atoms, 280 k-points, 1,680-point k-mesh for the density of states): 83 s to 1.7 min each on 16 vCPUs (AMD EPYC).", "Of these, the runs added for the analysis of the shells (methods run: r²SCAN) used 27 vCPU-minutes.", "Of these, the runs added for the analysis of the Fermi level (methods run: r²SCAN) used 22 vCPU-minutes.", "A calculation may also rest on runs that weren't added for it."]}}